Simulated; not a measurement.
{"formula": "LaNiZn2Ga", "space_group": "Imm2", "property": "relaxed structure and formation energy", "method": {"name": "r²SCAN", "program": "dft", "known_error": "On alloys and other crystals with few anions or none in our tests, it missed measured formation enthalpies by 0.05 eV per atom and volumes by 1.5% on average. Its competing phases and elements may have used any of our builds. Put on one zero, their energies agreed within 0.13 meV per atom in nine of ten, but about one magnetic run in fifty ended in another state."}, "notes": ["A learned potential took the relaxation's first steps, and DFT finished it. No distortion of lower symmetry was looked for, except any that an order of spins or orbitals brings, so the crystal may be unstable against one.", "The hull is built from a list of measured and predicted phases of these elements, in the same method. Most of those were relaxed by a learned potential and then loosely by DFT, which in a few left the potential's cell as it was.", "In our tests the cohesive energies of 22 transition metals missed by 0.4 eV per atom on average, and a compound carries its elements' errors in proportion.", "The states at the Fermi level are averaged over about 0.1 eV.", "A label such as Zn1 counts that element's sites, in the structure's order.", "Our list of phases has no other structure of this formula, so none was compared."], "values": {"formation_energy_eV_per_atom": -0.425, "energy_above_hull_meV_per_atom": 67, "cohesive_energy_eV_per_atom": 3.3, "band_gap_eV": 0.0, "states_at_fermi_level_per_eV_per_atom": 0.79, "unenhanced_sommerfeld_coefficient_mJ_per_K2_per_mol_of_atoms": 1.87, "density_g_per_cm3": 7.18, "volume_Å3_per_atom": 18.4, "magnetic_order": "none", "dimensions_of_bonding": 3, "is_polar": true, "nearest_neighbours_Å": {"Ni–Zn": 2.41, "Ni–Ga": 2.43, "La–Zn": 3.21}, "neighbours": {"La": "8 Zn (4 at 3.21, 2 at 3.25 and 2 at 3.41 Å), 4 Ni at 3.24 Å and 4 Ga (2 at 3.25 and 2 at 3.40 Å)", "Ni": "3 Zn (1 at 2.41 and 2 at 2.46 Å), 2 Ga at 2.43 Å and 4 La at 3.24 Å", "Zn1": "1 Ni at 2.41 Å, 2 Zn at 2.58 Å, 2 Ga at 2.60 Å and 4 La at 3.21 Å", "Zn2": "2 Ni at 2.46 Å, 2 Zn at 2.58 Å, 4 Ga at 2.99 Å and 4 La (2 at 3.25 and 2 at 3.41 Å) [distorted cuboctahedron]", "Ga": "2 Ni at 2.43 Å, 6 Zn (2 at 2.60 and 4 at 2.99 Å) and 4 La (2 at 3.25 and 2 at 3.40 Å) [distorted cuboctahedron]"}, "lowest_mixture_of_other_formulas": [{"formula": "LaNi3Zn2", "space_group": "P6/mmm", "share_of_atoms": 0.353, "formation_energy_eV_per_atom": -0.365, "structure_is_by_analogy": true}, {"formula": "LaZn3Ga", "space_group": "I4mm", "share_of_atoms": 0.294, "formation_energy_eV_per_atom": -0.495, "structure_is_from": "Alexandria"}, {"formula": "LaGa2", "space_group": "P6/mmm", "share_of_atoms": 0.212, "formation_energy_eV_per_atom": -0.819, "structure_is_from": "the Materials Project"}, {"formula": "LaNi2Zn9", "space_group": "I4_1/amd", "share_of_atoms": 0.141, "formation_energy_eV_per_atom": -0.315, "structure_is_from": "Alexandria"}], "energy_above_that_mixture_meV_per_atom": 67}, "structure": {"cell": {"a": 4.211, "b": 4.252, "c": 10.277}, "sites": [["La", "2a", 0, 0, 0], ["Ni", "2a", 0, 0, 0.379], ["Zn", "2a", 0, 0, 0.6139], ["Zn", "2b", 0, 0.5, 0.2588], ["Ga", "2b", 0, 0.5, 0.7602]], "relaxed_in": "r²SCAN", "before_relaxation": {"source": "a calculated one from the Alexandria database", "space_group": "Imm2", "cell": {"a": 4.113, "b": 4.27, "c": 10.75}, "sites": [["La", "2a", 0, 0, 0], ["Ni", "2a", 0, 0, 0.3851], ["Zn", "2a", 0, 0, 0.6127], ["Zn", "2b", 0, 0.5, 0.2614], ["Ga", "2b", 0, 0.5, 0.7605]]}}, "notes_on_the_results": {"notes": ["The formation energy is relative to double hcp La, ferromagnetic fcc Ni, hcp Zn and α-Ga.", "No lower state came from starting with parallel or opposed spins."]}, "run_times": {"relaxation_and_ground_state": ["The learned potential PET-OMat, first guess at the structure, which DFT may not use (5 atoms): 13 s on 4 vCPUs (Intel Xeon).", "r²SCAN single point, 10 runs: from 6 s (5 atoms, 392 k-points, light settings) to 20 s (5 atoms, 432 k-points, spin-polarised, light settings) on 4 vCPUs (AMD EPYC), summing to 2.0 min.", "r²SCAN single point, 3 runs (10 atoms, spin-polarised, light settings): from 8 s (216 k-points) to 16 s (240 k-points) on 16 vCPUs, summing to 33 s.", "r²SCAN relaxation (5 atoms, 400 k-points, 5 steps): 22 s on 4 vCPUs (AMD EPYC).", "r²SCAN single point with band energies (5 atoms, 480 k-points, bands at 363 k-points): 25 s on 4 vCPUs (AMD EPYC).", "Together these used 21 vCPU-minutes."]}}